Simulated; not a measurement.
{"material": "amorphous Lu₀.₉Hf₀.₁O₁.₅₅ on GaN", "family": "amorphous insulators on GaN and silicon carbide", "design": {"channel": "GaN", "host": "Lu", "guest": "Hf", "share": 0.1, "nitrogen": 0}, "what": "band alignment of amorphous Lu₀.₉Hf₀.₁O₁.₅₅ on GaN(0001)", "method": "The line-up is the mean of 10 stacks in r²SCAN, and the insulator's edges are the median of 6 vibrating cells in dielectric-dependent PBE0. All were quenched with the learned potential PET-MAD. The channel's edges are HSE06's, with spin–orbit coupling. The code is our DFT code, but for the channel's lattice and spin–orbit shift and the permittivity, which are VASP's. The interfaces are abrupt, with no interlayer. A stack has a gap if r²SCAN gives it over 0.3 eV at its one k-point. The others are averaged in, and the barriers are unsound if they are the majority. The optical permittivity is from r²SCAN in VASP.", "check_against_measurements": {"summary": "Barriers for holes were compared with 18 photoemission values from three groups, mostly of simple oxides on GaN. A change of insulator within one group's values was 0.63 eV off, against 1.03 eV for predicting no change, but among the metal oxides alone it was hardly better than predicting no change. Barriers for electrons failed the same check (1.6 eV off, no better than no change), and oxynitrides, the interface's own dipole and the other properties are unchecked.", "properties": {"barrier for holes": {"bar": "missed, with an error in a change of 0.63 eV, where 0.5 was allowed and predicting no change gives 1.03", "least_change_taken_as_resolved": "0.65 eV"}}, "failed": {"barrier for electrons": "an error in a change of 1.63 eV, against a bar of 0.50 and 1.60 for predicting no change"}}, "known_limit": "Against 12 measured cases on GaN and SiC, ten of this method's conduction edges were within about 0.8 eV, as often high as low. MgO's was about 3 eV too low, and that of an oxide of Al and Ti 1.5 eV too high. So a change in the barrier for electrons between insulators was no better than predicting none.", "caveats": ["By our own rule, a cell is partly crystallised if its cations' strongest Bragg peak is over half a perfect crystal's. Glassy ones have 0.15 to 0.4 of it, and some lie between.", "The hybrid's gaps of these glasses can miss those of real films by about 2 eV either way. Silica's is 9.9 eV against a measured 8.9 (Afanas'ev and Stesmans, 2000), and MgO's barriers on GaN are 2.3 eV for holes and 0.1 for electrons, against a measured 1.2 and 2.8 (Supardan and colleagues, 2019)."], "percent_of_stacks_with_a_gap": 100.0, "channel_gap_ev": 3.154, "values": {"electron_barrier_ev": 1.531, "hole_barrier_ev": 1.134, "insulator_gap_ev": 5.819, "density_g_cm3": 9.346, "optical_permittivity": 3.717}, "standard_errors_of_sampling": {"electron_barrier_ev": 0.125, "hole_barrier_ev": 0.095, "insulator_gap_ev": 0.121, "density_g_cm3": 0.052, "optical_permittivity": 0.02}, "partly_crystallised_but_counted_with_the_rest": {"stacks": "2 of 10", "cells_of_the_glass": "2 of 6"}, "definitions": "The barrier for holes is the channel's valence edge less the insulator's, and that for electrons is the insulator's conduction edge less the channel's. By our own rule, the glass's valence edge passes over one filled level for every 20 anions, which in oxides usually puts it 0.2 to 0.7 eV under the highest, and with nitrogen can put it further. Its conduction edge passes over up to as many empty levels that are spread over fewer than ten atoms.", "run_times": ["r²SCAN and HSE06 on the channel's crystal in our DFT code (4 atoms): 11 s on 16 vCPUs (Intel Xeon).", "melt, quench and vibrations of the glass with PET-MAD, 6 runs (102 atoms): 1,011 to 1,503 s each on 4 vCPUs (Intel Xeon).", "r²SCAN relaxation of the glass in our DFT code, 6 runs (102 atoms): 425 to 1,458 s each on 16 vCPUs (Intel Xeon).", "levels of the glass in our DFT code, once with HSE06 and twice with dielectric-dependent PBE0, 6 runs (102 atoms): 861 to 1,681 s each on 16 vCPUs (Intel Xeon).", "melt and quench of the insulator on the channel with PET-MAD, 10 runs (279 atoms): 492 to 1,626 s each on 16 vCPUs (AMD EPYC, Intel Xeon).", "r²SCAN relaxation of the stack in our DFT code, 10 runs (369 atoms): 461 to 1,441 s each on 16 vCPUs (AMD EPYC, Intel Xeon)."]}